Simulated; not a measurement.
{"formula": "Cu2SnS3", "space_group": "Cc", "property": "the optical frequencies, with the atoms that move in each", "method": {"name": "lattice dynamics at Γ, starting from the crystal as relaxed in vdW-DF3-opt2", "program": "VASP 6.6.1", "run_in": "vdW-DF3-opt2", "as_run": ["VASP calculated the vibrations at Γ from displacements in vdW-DF3-opt2, for the relaxed crystal."], "in_general": "The harmonic frequencies at the zone centre of the primitive cell are calculated in the ground state's own method and magnetic order, for a metal or an insulator. They leave out the longitudinal shift, anharmonicity and the rest of the zone, so they can't show that a crystal is stable. Against 15 or more crystals' measurements, r²SCAN's and HSE06's highest frequency was typically 2 or 3% off, more if soft. Our DFT code gives the force constants, or VASP the forces on displaced atoms, from which our own scripts take them. The scripts impose the crystal's symmetry and the acoustic sum rule, and find the modes."}, "notes": ["VASP calculated the vibrations at Γ from displacements in vdW-DF3-opt2, for the relaxed crystal."], "structure": {"cell": {"a": 6.659, "b": 11.531, "c": 6.689, "beta": 109.68}, "sites": [["Cu", "4a", 0, 0.081, 0], ["Cu", "4a", 0.0113, 0.248, 0.4998], ["Sn", "4a", 0.0213, 0.407, 0.0172], ["S", "4a", 0.3698, 0.0919, 0.1152], ["S", "4a", 0.376, 0.2625, 0.637], ["S", "4a", 0.4097, 0.4151, 0.1368]], "relaxed_in": "vdW-DF3-opt2", "starting_structure": "a measured one from the Crystallography Open Database"}, "values": {"lowest_optical_vibration_at_Γ_in_cm⁻¹": 53, "highest_vibration_at_Γ_without_the_longitudinal_shift_in_cm⁻¹": 336}, "notes_on_the_results": {"notes": ["Optical vibrations at Γ in cm⁻¹, each with the element that has the largest share of its kinetic energy: 53 (48% Cu), 55 (49% Cu), 61 (75% Cu), 69 (59% Cu), 73 (48% Cu), 76 (61% Cu), 84 (60% Cu), 87 (61% Cu), 90 (53% Cu), 90 (51% Cu), 130 (75% Cu), 132 (51% Cu), 144 (83% Cu), 146 (90% Cu), 147 (82% Cu), 228 (78% S), 230 (79% S), 235 (73% S), 245 (77% S), 249 (80% S), 258 (95% S), 266 (89% S), 269 (86% S), 273 (94% S), 276 (83% S), 276 (92% S), 281 (88% S), 285 (87% S), 299 (97% S), 313 (86% S), 317 (87% S), 332 (81% S), 336 (82% S).", "Each element's frequency in cm⁻¹, if one of its atoms moved in every primitive cell, all in step, with the other atoms held, as a root mean square over sites and directions: Cu 129, Sn 153 and S 258. The root mean square of all the frequencies at Γ, with the three acoustic ones as zero, is 207 cm⁻¹."]}, "run_times": {"this_calculation": ["VASP, vdW-DF3-opt2 forces in one displaced cell for Γ phonons, 36 runs (12 atoms, 448 k-points): 8.8 to 23 min each on 16 vCPUs, summing to 7.8 h."]}}